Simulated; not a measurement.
{"formula": "TlInTe2", "space_group": "I4/mcm", "property": "the gap in a hybrid made for molecules, with unscreened exchange at long range", "method": {"name": "a long-range corrected hybrid, starting from the crystal as relaxed in r²SCAN+rVV10", "program": "dft", "settings": {"hybrid": "LC-wPBE"}, "run_in": "LC-ωPBE", "as_run": ["The DFT code calculated the crystal as relaxed in r²SCAN+rVV10, with no atom moved, in LC-ωPBE, which has no exact exchange at short range and 100% at long range, on PBE."], "in_general": "CAM-B3LYP (Yanai et al., 2004) and LC-ωPBE (Vydrov and Scuseria, 2006) lack a crystal's screening. Spin–orbit coupling and zero-point motion are left out. Allowing for those, in our tests CAM-B3LYP's gaps were 1 to 3 eV too wide in semiconductors and main-group oxides, and LC-ωPBE's 4 to 5, reaching 5 and 7 with partly filled d shells. CAM-B3LYP was within about 1 eV in alkali halides and alkaline-earth fluorides. The DFT code gives the levels and the moments. Our own scripts find the band edges, taking levels between the k-mesh's points from a like hybrid of shorter range.", "caveats": ["Spin–orbit coupling, which is left out, may narrow this gap. In our tests on 202 insulators with thallium, pooled over methods from PBE and r²SCAN to hybrids and G₀W₀, it took 0.15 eV off the gap in the median, and up to 1.0."]}, "notes": ["The DFT code calculated the crystal as relaxed in r²SCAN+rVV10, with no atom moved, in LC-ωPBE, which has no exact exchange at short range and 100% at long range, on PBE."], "values": {"band_gap_by_LC-ωPBE_in_eV": 4.88}, "structure": {"cell": {"a": 8.525, "c": 7.22}, "sites": [["Tl", "4a", 0, 0, 0.25], ["In", "4b", 0, 0.5, 0.25], ["Te", "8h", 0.1803, 0.6803, 0]], "relaxed_in": "r²SCAN+rVV10", "starting_structure": "a measured one from the Crystallography Open Database"}, "notes_on_the_results": {"notes": ["Band gap (LC-ωPBE): 4.88 eV, indirect, from the zone-boundary point k = (1, 0, 0) to a point near k = (1, 0, 0.11). At their nearest, the two edges' k-points lie 0.10 Å⁻¹ apart. The least direct gap is 4.90 eV, at the zone-boundary point k = (1, 0, 0). Spin–orbit coupling, which is left out, may narrow this gap. In our tests on 202 insulators with thallium, pooled over methods from PBE and r²SCAN to hybrids and G₀W₀, it took 0.15 eV off the gap in the median, and up to 1.0. r²SCAN+rVV10's own gap is 0.71 eV, from the zone-boundary point k = (1, 0, 0) to a point near k = (0.5, 0.5, 0.26), and its least direct gap is 0.93 eV. Here k is in the reciprocal axes of the conventional cell."]}, "run_times": {"this_calculation": ["LC-ωPBE single point (8 atoms, 4×4×4 k-mesh): 47 s on 16 vCPUs (AMD EPYC).", "The DFT code, double-range-separated hybrid single point with band energies (8 atoms, 4×4×4 k-mesh, bands at 4 k-points): 91 s on 16 vCPUs (Intel Xeon).", "Together these used 37 vCPU-minutes."]}}